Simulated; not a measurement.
{"material": "amorphous Ge₂₇S₃₀Se₂₈Te₁₅", "family": "selector and phase-change alloys", "design": {"base": "Ge", "second": "Se", "second_percent": 28, "third": "Te", "third_percent": 15, "fourth": "S", "fourth_percent": 30}, "nominal_atomic_percent": {"Ge": 27.0, "S": 30.0, "Se": 28.0, "Te": 15.0}, "method": "One cell of this glass, which learned potentials quenched from the melt and DFT then relaxed. One cell's values scatter about the glass's. The melts were cooled under a load, which was chosen to bring six trial glasses near their measured densities. So fast a quench leaves more disorder than a real glass has, and the composition may really crystallise or unmix. VASP then calculated the cells in r²SCAN+rVV10 at one k-point, without spin. A cell counts as relaxed if no force is over 0.15 eV/Å. A learned potential proposes how the ions follow a strain or a field, and directions in which it slides are pinned. That can leave one cell's modulus a fifth too high. The moduli are Voigt's averages, an upper bound. Neighbours are counted within 0.4 Å of the sum of their covalent radii but not across four-membered rings, and their means are over the atoms. The mean bond length averages each kind of bond's median. The formation energy is from the elements' crystals and molecules, whose runs had their own cutoff and k-meshes, with no correction. The electrons' responses are plain r²SCAN's. The spectrum is of independent electrons on a finer mesh, with the empty bands raised by HSE06's shift. Tauc's line is fitted where α is 100,000 to 400,000 per cm. The index is at 1550 nm, from that spectrum alone. The index leaves out the defects' absorption, below the Tauc gap or under 0.25 eV in r²SCAN. A nearly gapless cell's index can be a fifth from the others'.", "check_against_measurements": {"summary": "Against measurements on chalcogenide films and glasses, this method's mean error, and its root-mean-square error in a change, were: density 3% low and 4% (32 cases, and 1 with no value); Young's modulus 14% low and 20% (32 cases); index 7% high and 11% (18 cases); dielectric constant κ 4% high and 24% (8 cases, and 2 with no value); Tauc gap 22% low and 29% (27 cases). Over amorphous materials of all sorts, they were 1% high and 2% for 50 bond lengths, and 1% high and 13% for 53 coordination numbers. Between like materials the Tauc gap did no better than predicting no change. There were too few cases to judge dielectric constant κ. No formation energy or thermal conductivity was compared.", "properties": {"density": {"bar": "met", "least_change_taken_as_resolved": "10%"}, "Young's modulus": {"bar": "missed, with an error in a change of 20%, against a bar of 13% and 44% for predicting no change", "least_change_taken_as_resolved": "22%"}, "refractive index": {"bar": "missed, with an error in a change of 11%, against a bar of 3.5% and 22% for predicting no change", "least_change_taken_as_resolved": "13%"}, "mean bond length": {"bar": "missed, with an error in a change of 2.7% among films, against a bar of 2% and 22% for predicting no change", "least_change_taken_as_resolved": "4%"}, "mean coordination number": {"bar": "missed, with an error in a change of 13% (15% among films), against a bar of 10% and 69% for predicting no change", "least_change_taken_as_resolved": "17%"}}, "failed": {"Tauc gap, between like materials": "an error in a change of 29%, against a bar of 9% and 24% for predicting no change"}}, "atoms_in_the_cell": {"Ge": 27, "S": 30, "Se": 28, "Te": 15}, "density_g_per_cm3": 3.667, "youngs_modulus_gpa": 12.638, "mean_coordination": 2.54, "mean_bond_length_angstrom": 2.355, "formation_energy_ev_per_atom": -0.192, "static_dielectric_constant": 7.436, "refractive_index": 2.336, "tauc_gap_ev": 1.69, "bulk_modulus_gpa": 8.921, "shear_modulus_gpa": 5.0, "electronic_dielectric_constant": 5.364, "hse06_gap_between_levels_at_gamma_ev": 1.981, "failures": [], "structure_from_the_learned_potential": {"cubic_cell_side_angstrom": 14.571, "positions_angstrom": {"Ge": [[9.408, 11.322, 1.261], [3.938, 7.715, 11.864], [0.518, 5.457, 5.179], [5.39, 8.176, 0.488], [6.18, 8.718, 3.988], [5.392, 6.066, 4.902], [11.059, 11.063, 13.375], [14.348, 0.431, 10.169], [6.855, 6.06, 12.699], [8.9, 5.744, 9.874], [0.76, 5.944, 8.039], [8.459, 11.177, 4.6], [2.065, 2.776, 9.181], [0.047, 12.536, 3.173], [12.525, 2.065, 12.354], [12.739, 4.628, 0.115], [5.483, 1.303, 7.847], [13.005, 10.271, 4.163], [12.771, 3.55, 3.389], [1.89, 8.66, 9.946], [11.017, 10.768, 7.056], [9.935, 4.22, 12.778], [7.499, 4.275, 7.232], [13.499, 6.992, 2.629], [5.349, 13.548, 10.445], [3.481, 11.599, 9.101], [11.191, 10.544, 9.991]], "S": [[7.896, 7.299, 11.155], [13.534, 5.456, 6.79], [11.914, 9.171, 5.774], [4.028, 8.108, 9.654], [7.192, 6.882, 0.169], [5.916, 5.83, 7.044], [7.113, 6.725, 3.621], [12.505, 1.678, 10.17], [12.531, 11.559, 8.481], [10.75, 4.944, 10.826], [13.543, 4.032, 12.701], [6.836, 0.128, 9.231], [9.548, 4.892, 6.619], [0.517, 8.135, 8.302], [7.318, 9.649, 5.719], [0.635, 10.759, 4.42], [1.629, 10.858, 10.085], [0.626, 7.348, 4.027], [4.702, 5.663, 12.267], [1.477, 1.617, 11.006], [12.615, 2.74, 1.314], [11.194, 12.468, 0.521], [5.443, 11.317, 10.137], [2.307, 5.372, 6.509], [14.301, 6.088, 0.746], [9.634, 9.83, 8.541], [7.57, 4.02, 9.438], [10.448, 2.088, 13.127], [3.517, 11.017, 6.952], [9.629, 10.072, 3.096]], "Se": [[7.013, 2.22, 6.244], [14.084, 13.313, 11.835], [4.436, 2.989, 9.199], [5.949, 9.96, 1.969], [9.216, 9.743, 14.098], [9.589, 6.764, 7.819], [1.578, 7.744, 12.121], [13.624, 0.322, 13.549], [5.491, 0.972, 3.152], [6.845, 12.646, 3.679], [4.272, 0.047, 6.163], [4.136, 8.078, 4.94], [3.222, 13.911, 9.45], [7.936, 13.144, 1.557], [7.605, 3.833, 12.788], [5.091, 9.422, 13.035], [0.544, 3.634, 3.709], [0.854, 0.115, 3.755], [10.412, 12.234, 11.422], [11.762, 5.705, 3.584], [5.26, 14.028, 12.781], [0.094, 12.076, 0.81], [12.716, 9.139, 2.086], [12.356, 12.537, 3.875], [3.375, 7.062, 1.082], [10.626, 5.694, 14.496], [9.761, 12.509, 6.047], [1.212, 4.844, 10.034]], "Te": [[5.455, 12.383, 6.459], [11.522, 2.004, 5.044], [2.77, 13.359, 12.788], [1.944, 0.712, 1.532], [9.937, 0.759, 3.203], [4.362, 4.684, 1.228], [13.289, 9.777, 13.092], [1.099, 2.006, 6.912], [12.013, 8.386, 11.119], [4.163, 13.758, 1.848], [4.089, 4.088, 3.869], [6.594, 2.013, 1.088], [0.091, 14.151, 7.752], [8.606, 3.136, 2.497], [2.419, 11.287, 0.086]]}}, "structure_relaxed_by_dft": {"cubic_cell_side_angstrom": 14.723, "positions_angstrom": {"Ge": [[9.537, 11.448, 1.25], [3.97, 7.816, 11.981], [0.58, 5.557, 5.175], [5.395, 8.262, 0.474], [6.282, 8.769, 3.957], [5.481, 6.101, 4.929], [11.162, 11.158, 13.47], [14.421, 0.485, 10.264], [6.951, 6.185, 12.816], [8.974, 5.768, 9.997], [0.828, 6.056, 8.061], [8.61, 11.244, 4.599], [1.997, 2.814, 9.207], [0.118, 12.58, 3.283], [12.624, 2.067, 12.518], [12.859, 4.637, 0.156], [5.435, 1.291, 7.94], [13.118, 10.334, 4.159], [12.947, 3.623, 3.449], [1.879, 8.774, 10.069], [11.154, 10.781, 7.075], [10.04, 4.264, 12.935], [7.488, 4.317, 7.358], [13.665, 7.056, 2.63], [5.263, 13.722, 10.564], [3.377, 11.746, 9.245], [11.403, 10.578, 10.033]], "S": [[8.069, 7.383, 11.289], [13.744, 5.604, 6.787], [11.983, 9.196, 5.728], [4.042, 8.289, 9.779], [7.258, 7.046, 0.12], [5.983, 5.94, 7.096], [7.2, 6.751, 3.618], [12.566, 1.732, 10.324], [12.718, 11.563, 8.469], [10.825, 4.94, 10.952], [13.669, 4.022, 12.892], [6.77, 0.137, 9.346], [9.576, 4.853, 6.758], [0.557, 8.246, 8.376], [7.405, 9.73, 5.686], [0.575, 10.772, 4.547], [1.534, 10.967, 10.247], [0.676, 7.431, 3.985], [4.815, 5.772, 12.301], [1.406, 1.699, 11.056], [12.721, 2.767, 1.393], [11.262, 12.636, 0.428], [5.361, 11.485, 10.24], [2.37, 5.492, 6.513], [14.429, 6.112, 0.744], [9.825, 9.829, 8.613], [7.546, 4.11, 9.588], [10.555, 2.127, 13.338], [3.377, 11.171, 7.09], [9.792, 10.168, 3.065]], "Se": [[6.985, 2.25, 6.374], [14.163, 13.495, 11.904], [4.364, 3.046, 9.191], [6.039, 10.036, 1.958], [9.301, 9.874, 14.226], [9.667, 6.744, 7.92], [1.6, 7.785, 12.223], [13.823, 0.335, 13.649], [5.701, 0.963, 3.169], [6.986, 12.686, 3.666], [4.275, 0.06, 6.199], [4.232, 8.133, 4.918], [3.136, 14.069, 9.55], [8.145, 13.326, 1.697], [7.695, 3.941, 12.967], [5.083, 9.537, 13.182], [0.58, 3.72, 3.715], [1.199, 14.533, 4.102], [10.56, 12.253, 11.451], [11.937, 5.778, 3.628], [5.222, 14.253, 12.886], [0.212, 12.222, 0.911], [12.889, 9.192, 2.061], [12.504, 12.6, 3.821], [3.421, 7.081, 0.973], [10.759, 5.722, 14.659], [9.908, 12.543, 6.092], [1.229, 4.924, 10.05]], "Te": [[5.29, 12.486, 6.473], [11.737, 2.111, 5.168], [2.796, 13.325, 12.976], [1.929, 0.853, 1.915], [10.161, 0.851, 3.338], [4.686, 4.767, 1.3], [13.435, 9.937, 13.237], [0.884, 2.061, 6.998], [12.24, 8.473, 11.259], [4.27, 14.207, 1.699], [4.169, 4.134, 3.886], [6.831, 2.238, 1.238], [14.709, 14.319, 7.857], [8.755, 3.248, 2.878], [2.419, 11.242, 0.038]]}}, "run_times": ["melt and quench on a learned NEP in LAMMPS, and an anneal on PET-MAD-S 1.6, 6 runs (100 atoms): 713 to 1,159 s each on 4 vCPUs (AMD EPYC, Intel Xeon).", "r²SCAN+rVV10 relaxation in VASP, 6 runs (100 atoms): 582 to 1,425 s each on 16 vCPUs (AMD EPYC, Intel Xeon).", "r²SCAN response to a field in VASP, 4 runs (100 atoms): 1,890 to 3,670 s each on 16 vCPUs (AMD EPYC, Intel Xeon).", "r²SCAN+rVV10 force constants in VASP, 4 runs (100 atoms): 702 to 791 s each on 16 vCPUs (AMD EPYC, Intel Xeon).", "r²SCAN+rVV10 elastic constants in VASP, 6 runs (100 atoms): 778 to 1,874 s each on 16 vCPUs (AMD EPYC, Intel Xeon).", "HSE06 levels in VASP, 4 runs (100 atoms): 182 to 239 s each on 16 vCPUs (AMD EPYC).", "r²SCAN optical spectrum in VASP, 4 runs (100 atoms): 475 to 1,326 s each on 16 vCPUs (AMD EPYC, Intel Xeon)."]}